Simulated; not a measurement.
{"formula": "KBr", "space_group": "Fm-3m", "property": "the elastic constants, and the bulk, shear and Young's moduli", "method": {"name": "small strains, starting from the crystal as relaxed in vdW-DF2", "program": "VASP 6.6.1", "run_in": "vdW-DF2", "as_run": ["VASP strained the relaxed crystal, in vdW-DF2."], "in_general": "The cell is strained slightly along each independent direction, its atoms are relaxed, and the elastic constants are read from the stresses, in the ground state's own method and magnetic order. The moduli are Hill's means for a dense polycrystal at 0 K. They say how a perfect crystal gives at first, and nothing of when it yields or breaks. Our DFT code, VASP or ABINIT gives the forces and stresses, and our own scripts fit the constants to them. Outside our DFT code they also relax the atoms, and they correct VASP's stress for its cutoff."}, "notes": ["VASP strained the relaxed crystal, in vdW-DF2."], "caution": "Some of these results are doubtful; see the notes after them.", "values": {"bulk_modulus_in_GPa": 16, "shear_modulus_in_GPa": 9, "Young's_modulus_in_GPa": 22}, "structure": {"cell": {"a": 6.681}, "sites": [["K", "4a", 0, 0, 0], ["Br", "4b", 0.5, 0.5, 0.5]], "relaxed_in": "vdW-DF2", "starting_structure": "a measured one from the Crystallography Open Database"}, "notes_on_the_results": {"notes": ["Elastic constants in GPa (atoms relaxed under strains of about 1%): C₁₁ = 39.5, C₁₂ = 4.4, C₄₄ = 5.1.", "A polycrystal, by Hill's mean: bulk modulus 16.1 GPa, shear modulus 8.6 GPa, Young's modulus 21.9 GPa, Poisson's ratio 0.27. The crystal is so anisotropic that the mean is only a rough guide, since Reuss's and Voigt's bounds put the shear modulus between 7.2 and 10.1 GPa."]}, "run_times": {"this_calculation": ["The learned potential PET-OMat, finite-difference Hessian to precondition DFT's relaxation, 2 runs (2 atoms): 1 s each on 4 vCPUs (AMD EPYC).", "VASP, vdW-DF2 relaxation in a fixed cell for the elastic constants, 2 runs (2 atoms, 6×6×6 k-mesh, 1 step): 14 to 23 s each on 16 vCPUs (AMD EPYC).", "Together these used 10 vCPU-minutes."]}}